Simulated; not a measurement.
{"formula": "Ba3Pd4In4", "space_group": "I-43m", "property": "orbital make-up of the electronic states", "method": {"name": "r²SCAN, with Löwdin's projections of the states", "program": "our DFT code", "known_error": "In our tests on 61 crystals, our DFT code and VASP agreed within 0.05 eV on a centre and 1 point on a share nine times in ten, but another choice of orbitals often changes a share by 10 to 60% of itself, and typically moves a centre by 0.1 eV, or by 0.3 for an early metal's d and 0.7 for a metal's p."}, "notes": ["Our DFT code projects the states on free atoms' orbitals, made orthogonal by Löwdin's method, and our own script averages over energy, so counts and shares are approximate.", "A shell's centre is the mean energy of the middle 80% of its filled states, over all its element's atoms, and its marks are the means around their 10% and 90% points. Its count includes its share of the bonds, so a formally empty shell has one too.", "Energies are from the Fermi level, and states are counted down to −12 eV, or −17 for Ba 5p, In 5s and In 5p. A shell may have gaps between its marks, so its centre is a mean and needn't be a level. Weight in a distant band can pull a mark far out, and the centre too.", "Densities of states are of both spins, and are converged to about 5%, except beside narrow peaks and in dips. Those at the Fermi level are averaged over about 0.1 eV, so beside a steep edge they take in its tail.", "The rest of the states lies in shells that aren't named, such as most elements' outer s, or in no orbital, as between the atoms. Most metals' empty p shells aren't projected on, so their neighbours' counts and shares take in part of that weight.", "The empty d shell of Ba is projected on for the shares, and not for the counts.", "The d shell of Ba is wide enough to take in part of the neighbours' states, so its weight at the Fermi level can be too high.", "These states are calculated without spin–orbit coupling, which would split Ba 5p and In 5p."], "values": {"filled_shells": {"Ba 5p": {"electrons_per_atom": 5.9, "centre_eV": -14.08, "lower_mark_eV": -14.5, "upper_mark_eV": -13.8}, "Pd 4d": {"electrons_per_atom": 9.4, "centre_eV": -2.95, "lower_mark_eV": -4.2, "upper_mark_eV": -2.0}, "In 5s": {"electrons_per_atom": 1.5, "centre_eV": -5.46, "lower_mark_eV": -6.7, "upper_mark_eV": -1.7}, "In 5p": {"electrons_per_atom": 2.4, "centre_eV": -1.98, "lower_mark_eV": -5.6, "upper_mark_eV": -0.3}}, "states_at_the_fermi_level_per_eV_per_atom": 0.5, "mean_states_per_eV_per_atom_in_ranges_from_the_fermi_level": {"−1.5 to 0 eV": 0.48, "−0.3 to 0 eV": 0.55, "0 to 0.3 eV": 0.58, "0 to 1.5 eV": 0.49}, "shares_at_the_fermi_level_percent": {"In 5p": 50, "Ba 5d": 25, "Pd 4d": 12, "In 5s": 4, "the rest": 9}, "states_at_the_fermi_level_per_eV_per_atom_of_its_element": {"Ba 5d": 0.46, "Pd 4d": 0.17, "In 5s": 0.057, "In 5p": 0.68}}, "structure": {"cell": {"a": 8.403}, "sites": [["Ba", "6b", 0, 0.5, 0.5], ["Pd", "8c", 0.1228, 0.1228, 0.1228], ["In", "8c", 0.3055, 0.3055, 0.3055]], "relaxed_in": "r²SCAN", "starting_structure": "a calculated one from the Alexandria database"}, "ground_state": {"method": "r²SCAN", "program": "our DFT code", "energy_above_hull_meV_per_atom": 53, "magnetic_order": "none"}, "notes_on_the_results": {"notes": ["Within 1.5 eV of the Fermi level the density of states, per eV and atom and averaged over about 0.1 eV, is highest (0.98) at +0.55 eV. It stays above half of that from +0.08 to +0.78 eV. Within 1.5 eV of the Fermi level it is lowest (0.063) at the lower end of that range.", "The remaining notes are on the crystal's structure and ground state.", "Another structure of this formula, one from Alexandria in space group Immm, lies 46 meV per atom below the crystal."]}, "run_times": {"this_property": ["Our DFT code, r²SCAN single point with density of states, 2 runs (11 atoms, 6×6×6 k-mesh, 11×11×11 k-mesh for the density of states): 14 to 15 s each on 16 vCPUs (AMD EPYC).", "Of these, the runs added for the analysis of the shells (methods run: r²SCAN) used 4.0 vCPU-minutes.", "Of these, the runs added for the analysis of the Fermi level (methods run: r²SCAN) used 3.7 vCPU-minutes.", "A calculation may also rest on runs that weren't added for it."]}}